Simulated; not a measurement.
{"formula": "YNi2B2", "space_group": "C2/c", "property": "surface energy and work function", "of": {"face": "(3 1 0)", "termination": "NiB2, with Y at 0.15 Å beneath it as cut"}, "method": {"name": "r²SCAN on a slab", "program": "dft", "known_error": "In our r²SCAN tests, work functions were 0.2 eV too low on average and up to 0.7 (37 faces of 16 crystals), and five elements' mean surface energies within 21% of measurement; compounds' are untested."}, "notes": ["The slab has no spin, so any moment that Ni would take up at the face is left out.", "The surface stress is rough: in our test on one face of a metal, it went from 0.8 to 1.9 N/m with the mesh and the thickness.", "The slab is bare and stoichiometric. A learned potential (PET-OMat) chose its cut and starting positions, from which r²SCAN relaxed it. A reconstruction may have been missed, and no other thickness was tried."], "values": {"surface_energy_J_per_m2": 2.16, "work_function_eV": 3.93, "tensile_surface_stress_averaged_over_directions_N_per_m": 2.3, "outer_atoms_move_out_from_slab_middle_A": {"B": {"least": -0.19, "greatest": -0.08}, "Ni": -0.14}}, "structure": {"cell": {"a": 8.372, "b": 5.287, "c": 6.796, "beta": 126.96}, "sites": [["Y", "4e", 0, 0.1181, 0.25], ["Ni", "8f", 0.125, 0.406, 0.7005], ["B", "8f", 0.1708, 0.3258, 0.0265]], "relaxed_in": "r²SCAN", "starting_structure": "a calculated one from the Materials Project", "slab": {"atoms": 60, "thickness_A": 12.3, "surface_cell": {"a": 6.8, "b": 8.97, "gamma": 73.7}}}, "ground_state": {"method": "r²SCAN", "program": "dft", "energy_above_hull_meV_per_atom": 0, "magnetic_order": "none"}, "notes_on_the_results": {"notes": ["The cut breaks 23.9 Y–Ni (2.82 to 3.31 Å), 13.7 Y–B (2.69 to 2.86 Å), 10.3 Ni–B (2.01 to 2.02 Å), 6.8 Ni–Ni (2.44 to 2.56 Å) and 1.7 B–B (1.76 Å) bonds per nm², for the two new faces together."]}, "run_times": {"this_property": ["The learned potential PET-OMat, first guess at the structure, which DFT may not use (10 atoms): 8 s on 4 vCPUs (Intel Xeon).", "The learned potential PET-OMat, screening and relaxations of candidate slabs, 3 runs (at most 112 atoms): from 47 s (1 face) to 4.0 min (15 faces) on 16 vCPUs (AMD EPYC), summing to 5.7 min.", "r²SCAN relaxation in a fixed cell, 3 runs (cell with vacuum): from 41 s (30 atoms, 48 k-points, 5 steps) to 2.2 min (60 atoms, 30 k-points, 8 steps) on 16 vCPUs (AMD EPYC), summing to 4.2 min.", "r²SCAN single point, 6 runs: from 26 s (10 atoms, 1,584 k-points) to 1.7 min (70 atoms, 44 k-points, cell with vacuum) on 16 vCPUs (AMD EPYC), summing to 6.4 min.", "Together these used 4.3 vCPU-hours.", "These runs were for 3 cuts of its faces together."]}}